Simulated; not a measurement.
{"formula": "Rb2KHoF6", "space_group": "P2_1/c", "property": "phonon spectrum", "method": {"name": "harmonic phonons by finite displacements in r²SCAN", "program": "Our DFT code for the forces and phonopy 4.13 for the interpolation, with our own scripts for the force constants and sums", "known_error": "In our tests of r²SCAN on insulators without moments, the highest optical frequency at Γ, without any longitudinal shift, was typically 1.3% from the measured one (91 crystals) and the entropy at 298 K 1.2% (62), with nine in ten within about 6 and 4%, but one soft polar mode was 30% too low."}, "notes": ["The force constants are from frozen waves at 8 distinct wavevectors, on a superlattice that is at least 12 Å across.", "The LO–TO splitting is from Born charges and ε∞ found by perturbation theory in our DFT code with r²SCAN.", "The sums over the modes are given whether or not the crystal survives to each temperature, and leave out anharmonicity and thermal expansion.", "The sums also lack the part of the 4f electrons that are held in the core.", "An instability between the calculated wavevectors could be missed, as could a weak one to a uniform strain.", "The Debye temperature is that of a Debye spectrum with the same mean frequency, and can lie far from the usual one, which rests on the sound waves.", "The dispersion's lines are in the reciprocal axes of the conventional cell, and run from Γ up to the wave that doubles the primitive cell. A point with * is interpolated, which is least sure for the lowest branches, and can make a real mode imaginary. At ζ = 0 the longitudinal modes have their shift for that direction.", "Wavevectors q are in the reciprocal axes of the conventional cell.", "Our tests of these vibrations against measurement had no crystal with a partly filled 4f shell in the core.", "The remaining notes are on the crystal's structure and ground state.", "Ho is calculated as trivalent, with its 4f electrons held in the core, so their moment and levels are left out. Its PAW file is pslibrary's, regenerated with an added f projector that was set by agreement with VASP.", "The gap in r²SCAN is usually too narrow, but the 4f levels that are left out, above all Pr's and Tb's, can really lie inside a wide gap, and make the real one narrower still."], "structure": {"cell": {"a": 6.458, "b": 6.621, "c": 11.185, "beta": 124.97}, "sites": [["Rb", "4e", 0.2357, 0.0447, 0.7485], ["K", "2a", 0, 0, 0], ["Ho", "2d", 0.5, 0, 0.5], ["F", "4e", 0.1911, 0.1859, 0.4591], ["F", "4e", 0.2656, 0.7356, 0.4471], ["F", "4e", 0.3628, 0.0358, 0.2743]], "relaxed_in": "r²SCAN", "starting_structure": "a calculated one from the Open Quantum Materials Database"}, "values": {"has_imaginary_modes": false, "highest_frequency_cm-1": 480, "optical_frequencies_at_gamma_cm-1": [36, 47, 52, 55, 55, 59, 66, 67, 68, 73, 77, 77, 78, 82, 82, 93, 97, 100, 100, 105, 114, 116, 123, 127, 132, 132, 133, 146, 149, 151, 153, 166, 173, 178, 180, 187, 191, 195, 201, 203, 207, 208, 209, 231, 239, 370, 371, 376, 380, 381, 387, 390, 392, 393, 420, 478, 479], "frequencies_at_zone_boundary_cm-1": {"q = (1/2, 0, 0)": [24, 30, 34, 40, 42, 43, 47, 51, 55, 57, 63, 74, 78, 78, 81, 81, 83, 86, 93, 97, 99, 102, 113, 115, 119, 126, 132, 135, 138, 143, 151, 151, 152, 159, 170, 172, 172, 181, 184, 187, 189, 190, 205, 210, 223, 225, 240, 240, 370, 371, 376, 379, 390, 390, 396, 396, 430, 433, 480, 480], "q = (0, 0, 1/2)": [27, 27, 31, 31, 42, 42, 54, 54, 59, 59, 72, 72, 76, 76, 82, 82, 89, 89, 96, 96, 101, 101, 112, 112, 120, 120, 128, 128, 133, 133, 151, 151, 163, 163, 170, 170, 173, 173, 190, 190, 201, 201, 209, 209, 220, 220, 230, 230, 371, 371, 380, 380, 388, 388, 392, 392, 433, 433, 479, 479], "q = (0, 1/2, 1/2)": [28, 28, 36, 36, 44, 44, 49, 49, 60, 60, 61, 61, 81, 81, 83, 83, 89, 89, 91, 91, 106, 106, 118, 118, 119, 119, 141, 141, 146, 146, 152, 152, 154, 154, 163, 163, 173, 173, 187, 187, 197, 197, 206, 206, 216, 216, 238, 238, 371, 371, 377, 377, 391, 391, 395, 395, 433, 433, 479, 479], "q = (1/2, 1/2, 0)": [33, 33, 40, 40, 46, 46, 49, 49, 53, 53, 55, 55, 72, 72, 76, 76, 83, 83, 88, 88, 102, 102, 111, 111, 125, 125, 137, 137, 140, 140, 146, 146, 166, 166, 170, 170, 177, 177, 183, 183, 195, 195, 205, 205, 236, 236, 238, 238, 375, 375, 382, 382, 386, 386, 396, 396, 421, 421, 478, 478], "q = (1/2, 1/2, 1/2)": [35, 35, 36, 36, 44, 44, 56, 56, 57, 57, 62, 62, 67, 67, 72, 72, 77, 77, 87, 87, 106, 106, 108, 108, 117, 117, 135, 135, 137, 137, 145, 145, 160, 160, 173, 173, 180, 180, 192, 192, 199, 199, 205, 205, 232, 232, 242, 242, 373, 373, 379, 379, 391, 391, 392, 392, 419, 419, 478, 478], "q = (0, 1/2, 0)": [37, 37, 40, 40, 46, 46, 51, 51, 57, 57, 60, 60, 67, 67, 85, 85, 89, 89, 91, 91, 107, 107, 117, 117, 120, 120, 134, 134, 141, 141, 151, 151, 156, 156, 167, 167, 174, 174, 191, 191, 197, 197, 204, 204, 226, 226, 234, 234, 374, 374, 380, 380, 389, 389, 394, 394, 429, 429, 479, 479], "q = (1/2, 0, 1/2)": [37, 37, 40, 40, 45, 45, 49, 49, 55, 55, 62, 62, 74, 74, 79, 79, 86, 86, 93, 93, 97, 97, 113, 113, 123, 123, 132, 132, 137, 137, 146, 146, 162, 162, 170, 170, 178, 178, 188, 188, 191, 191, 205, 205, 232, 232, 238, 238, 371, 371, 382, 382, 390, 390, 392, 392, 428, 428, 479, 479]}, "dispersion_cm-1": {"(ζ, 0, 0)": {"ζ = 0": [0, 0, 0, 36, 48, 52, 55, 55, 59, 66, 67, 68, 73, 77, 78, 78, 82, 93, 94, 97, 99, 100, 105, 114, 119, 123, 128, 132, 133, 133, 147, 149, 153, 163, 166, 173, 178, 180, 187, 195, 201, 203, 207, 208, 209, 231, 233, 239, 371, 373, 377, 380, 387, 390, 392, 393, 420, 441, 478, 479], "ζ = 1/4*": [26, 27, 40, 40, 44, 45, 51, 53, 57, 61, 65, 66, 71, 74, 77, 81, 85, 86, 93, 94, 97, 103, 111, 114, 121, 128, 128, 130, 133, 137, 149, 152, 160, 162, 168, 169, 175, 181, 185, 191, 191, 199, 207, 208, 218, 233, 236, 236, 371, 372, 376, 384, 388, 389, 390, 395, 426, 437, 478, 480], "ζ = 1/2": [24, 30, 34, 40, 42, 43, 47, 51, 55, 57, 63, 74, 78, 78, 81, 81, 83, 86, 93, 97, 99, 102, 113, 115, 119, 126, 132, 135, 138, 143, 151, 151, 152, 159, 170, 172, 172, 181, 184, 187, 189, 190, 205, 210, 223, 225, 240, 240, 370, 371, 376, 379, 390, 390, 396, 396, 430, 433, 480, 480]}, "(0, ζ, 0)": {"ζ = 0": [0, 0, 0, 37, 47, 52, 55, 55, 60, 66, 67, 68, 73, 77, 77, 79, 82, 82, 97, 99, 99, 102, 105, 116, 119, 123, 127, 132, 132, 133, 146, 149, 151, 154, 172, 178, 180, 187, 191, 195, 201, 203, 207, 208, 209, 218, 231, 239, 370, 376, 379, 381, 387, 390, 392, 393, 420, 438, 478, 479], "ζ = 1/4*": [21, 25, 39, 40, 49, 51, 53, 53, 59, 59, 59, 65, 67, 71, 81, 81, 84, 86, 91, 96, 100, 106, 111, 118, 119, 126, 130, 131, 136, 138, 147, 150, 155, 157, 166, 173, 179, 180, 191, 193, 197, 202, 203, 208, 215, 222, 234, 237, 373, 376, 377, 382, 384, 393, 393, 394, 423, 435, 478, 479], "ζ = 1/2": [37, 37, 40, 40, 46, 46, 51, 51, 57, 57, 60, 60, 67, 67, 85, 85, 89, 89, 91, 91, 107, 107, 117, 117, 120, 120, 134, 134, 141, 141, 151, 151, 156, 156, 167, 167, 174, 174, 191, 191, 197, 197, 204, 204, 226, 226, 234, 234, 374, 374, 380, 380, 389, 389, 394, 394, 429, 429, 479, 479]}, "(0, 0, ζ)": {"ζ = 0": [0, 0, 0, 36, 51, 52, 55, 55, 59, 66, 67, 72, 73, 77, 78, 82, 82, 90, 93, 97, 99, 100, 105, 114, 117, 123, 129, 132, 133, 137, 149, 151, 153, 157, 166, 173, 180, 183, 190, 194, 201, 203, 207, 208, 209, 222, 231, 239, 371, 371, 379, 380, 387, 390, 392, 393, 420, 441, 478, 479], "ζ = 1/4*": [14, 16, 33, 34, 43, 46, 50, 55, 58, 68, 68, 74, 74, 78, 80, 81, 84, 90, 94, 96, 98, 104, 105, 115, 116, 125, 126, 129, 131, 140, 151, 151, 157, 159, 167, 173, 175, 181, 188, 196, 197, 204, 208, 209, 211, 224, 228, 236, 371, 371, 379, 380, 387, 389, 392, 393, 424, 439, 478, 479], "ζ = 1/2": [27, 27, 31, 31, 42, 42, 54, 54, 59, 59, 72, 72, 76, 76, 82, 82, 89, 89, 96, 96, 101, 101, 112, 112, 120, 120, 128, 128, 133, 133, 151, 151, 163, 163, 170, 170, 173, 173, 190, 190, 201, 201, 209, 209, 220, 220, 230, 230, 371, 371, 380, 380, 388, 388, 392, 392, 433, 433, 479, 479]}}, "density_of_states": {"bin_width_cm-1": 25, "percent_of_modes": [1, 11, 11, 12, 9, 10, 8, 9, 5, 5, 0, 0, 0, 0, 3, 10, 1, 2, 0, 3]}, "mean_frequency_cm-1": 179, "mean_frequency_by_element_cm-1": {"Rb": 75, "K": 151, "Ho": 138, "F": 225}, "debye_temperature_of_the_mean_frequency_K": 343, "widest_gap_cm-1": 128, "branch_groups": [{"branches": 48, "range_cm-1": [0, 242], "kinetic_energy_percent": {"F": 52, "Rb": 25, "K": 12, "Ho": 11}}, {"branches": 8, "range_cm-1": [370, 397], "kinetic_energy_percent": {"F": 91}}, {"branches": 2, "range_cm-1": [419, 442], "kinetic_energy_percent": {"F": 90}}, {"branches": 2, "range_cm-1": [478, 480], "kinetic_energy_percent": {"F": 99}}], "zero_point_energy_meV_per_atom": 33.3, "vibrational_free_energy_meV_per_atom": {"50 K": 32, "100 K": 27, "200 K": 5, "298 K": -28, "600 K": -170, "1000 K": -418}, "vibrational_entropy_J_per_K_mol_atoms": {"50 K": 6.0, "100 K": 14.6, "200 K": 27.5, "298 K": 36.3, "600 K": 52.9, "1000 K": 65.5}, "isochoric_heat_capacity_J_per_K_mol_atoms": {"50 K": 9.1, "100 K": 15.7, "200 K": 21.0, "298 K": 22.9, "600 K": 24.4, "1000 K": 24.7}, "isochoric_specific_heat_at_298_K_J_per_g_K": 0.469, "mean_on_site_force_constant_N_per_m": {"Rb": 35, "K": 58, "Ho": 315, "F": 77}, "rms_displacement_along_one_axis_at_298_K_Å": {"Rb": 0.167, "K": 0.132, "Ho": 0.111, "F": 0.187}, "rms_displacement_along_one_axis_at_0_K_Å": {"Rb": 0.057, "K": 0.058, "Ho": 0.037, "F": 0.08}, "rms_displacement_by_axis_at_298_K_Å": {"Rb": {"a": 0.167, "b": 0.161, "c": 0.173}, "K": {"a": 0.134, "b": 0.127, "c": 0.132}, "Ho": {"a": 0.113, "b": 0.109, "c": 0.113}, "F": {"a": 0.184, "b": 0.183, "c": 0.191}}}, "ground_state": {"method": "r²SCAN", "program": "our DFT code", "energy_above_hull_meV_per_atom": 0, "magnetic_order_without_4f_moments": "none"}, "notes_on_the_results": {"notes": ["The optical frequencies at Γ are without the shift of the longitudinal modes, which takes none above the highest.", "The zone's boundary is listed only where a wave doubles the cell. The softest mode there has 56% of its kinetic energy on F and 35% on Rb. F moves furthest."]}, "run_times": {"this_property": ["Our DFT code, r²SCAN single point, 37 runs (20 atoms, 32 k-points): 15 to 31 s each on 4 vCPUs (AMD EPYC), summing to 15 min.", "Our DFT code, r²SCAN single point, 108 runs (40 atoms, 16 k-points): 13 to 25 s each on 16 vCPUs (AMD EPYC), summing to 32 min.", "Our DFT code, r²SCAN DFPT permittivity and Born charges with their ground state (20 atoms, 24 k-points): 85 s on 16 vCPUs (AMD EPYC).", "phonopy, phonon spectrum and thermal properties from given force constants (20 atoms): 4 s on 4 vCPUs (AMD EPYC).", "phonopy, phonon density of states from given force constants (20 atoms): 2 s on 4 vCPUs (AMD EPYC).", "phonopy, phonon dispersion from given force constants (20 atoms): 2 s on 4 vCPUs (AMD EPYC).", "Together these used 9.8 vCPU-hours."]}}